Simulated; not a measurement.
{"series": "Ge on Zn in ZnO", "what_changes": "the dopant's concentration, and with it the shape of its ordered array", "about": "These values are gathered from the members' own records, and the series may have further members that aren't given here. A pair of members is compared in the methods that have both. The methods disagree on it if two put it in opposite orders, each by more than any stated margin, and it's otherwise too close to tell if one is within that margin. Signs are counted likewise. A percentage is null where the mean size is within the margin. Agreement between methods doesn't show that they're right.", "quantities": [{"quantity": "free electrons for each dopant, with holes negative", "methods_and_checks": ["Plane-wave PAW calculations in VASP 6.6.1 (our patched build) of ordered supercells with the undoped lattice, on r²SCAN's structures (with rVV10 in a layered host), with no spin–orbit coupling. Our own script unfolds their bands onto the host's."], "members": [{"member": "1.39% of the Zn sites (5.9×10²⁰ cm⁻³)", "r²SCAN": 2.0, "TASK": 2.0, "LAK": 2.0}, {"member": "2.08% of the Zn sites (8.8×10²⁰ cm⁻³)", "note": "In HSE06, r²SCAN, TASK and LAK its effect on the Fermi level is uncertain.", "HSE06": 2.0, "r²SCAN": 2.0, "TASK": 2.0, "LAK": 2.0}, {"member": "2.78% of the Zn sites (1.2×10²¹ cm⁻³)", "note": "Another site or form lies close, and the other methods might prefer it. In HSE06, r²SCAN, TASK and LAK its effect on the Fermi level is uncertain.", "HSE06": 2.0, "r²SCAN": 2.0, "TASK": 2.0, "LAK": 2.0}, {"member": "6.25% of the Zn sites (2.6×10²¹ cm⁻³)", "note": "It lowers its site's symmetry to the point group m. In HSE06, r²SCAN, TASK and LAK a band edge isn't well defined.", "HSE06": 0.0, "r²SCAN": 0.0, "TASK": 0.0, "LAK": 0.0}], "agreement": {"margin": 0.15, "all methods": {"on_each_member's_sign": {"agree": 3, "disagree": 0, "too_close_to_tell": 1}, "on_each_pair's_order": {"agree": 3, "disagree": 0, "too_close_to_tell": 3}}, "TASK against r²SCAN": {"on_each_member's_sign": {"agree": 3, "disagree": 0, "too_close_to_tell": 1}, "on_each_pair's_order": {"agree": 3, "disagree": 0, "too_close_to_tell": 3}, "mean_difference": 0.0, "mean_absolute_difference_as_percent_of_the_mean_size": 0.0, "mean_absolute_difference_in_changes_between_members_as_percent_of_their_mean_size": 0.0}, "LAK against r²SCAN": {"on_each_member's_sign": {"agree": 3, "disagree": 0, "too_close_to_tell": 1}, "on_each_pair's_order": {"agree": 3, "disagree": 0, "too_close_to_tell": 3}, "mean_difference": 0.0, "mean_absolute_difference_as_percent_of_the_mean_size": 0.0, "mean_absolute_difference_in_changes_between_members_as_percent_of_their_mean_size": 0.0}, "HSE06 against r²SCAN": {"on_each_member's_sign": {"agree": 2, "disagree": 0, "too_close_to_tell": 1}, "on_each_pair's_order": {"agree": 2, "disagree": 0, "too_close_to_tell": 1}, "mean_difference": 0.0, "mean_absolute_difference_as_percent_of_the_mean_size": 0.0, "mean_absolute_difference_in_changes_between_members_as_percent_of_their_mean_size": 0.0}}}, {"quantity": "the change in the gap between the host's band edges, at the undoped lattice, in eV", "methods_and_checks": ["Plane-wave PAW calculations in VASP 6.6.1 (our patched build) of ordered supercells with the undoped lattice, on r²SCAN's structures (with rVV10 in a layered host), with no spin–orbit coupling. Our own script unfolds their bands onto the host's. None of these functionals has the carriers' dynamical screening, which narrows a real doped crystal's gap, and only the hybrid has part of their exchange. The gap's narrowing by carriers missed our check: for Si in β-Ga₂O₃ and Zn in GaAs, HSE06 gave only about 12% of that inferred from measurements, and the meta-GGAs about 5%. For 11 isovalent dopants in tetrahedral hosts and In₂O₃, HSE06's change of gap, with the lattice free, always had the measured sign, and a median error of 0.02 eV, or 18% (15 to 34% in the meta-GGAs). It missed our check on the differences between one host's dopants. The array's shape matters. For 147 dopants in two shapes of cell, scaled to one concentration, r²SCAN's change of gap differed by a median of 0.012 eV (28% of it), and for one in ten by over 0.04 eV, or more than its own size. The edges are the host's own, at Γ and at Γ, and each is the mean of any states that the dopant splits, at one k-point of the cell. Its own states, a split-off one or another valley may lie further into the gap."], "members": [{"member": "1.39% of the Zn sites (5.9×10²⁰ cm⁻³)", "r²SCAN": -0.096, "TASK": -0.142, "LAK": -0.091}, {"member": "2.08% of the Zn sites (8.8×10²⁰ cm⁻³)", "note": "In HSE06, r²SCAN, TASK and LAK its effect on the Fermi level is uncertain.", "HSE06": -0.276, "r²SCAN": -0.131, "TASK": -0.19, "LAK": -0.122}, {"member": "2.78% of the Zn sites (1.2×10²¹ cm⁻³)", "note": "Another site or form lies close, and the other methods might prefer it. In HSE06, r²SCAN, TASK and LAK its effect on the Fermi level is uncertain.", "HSE06": -0.363, "r²SCAN": -0.189, "TASK": -0.266, "LAK": -0.178}, {"member": "6.25% of the Zn sites (2.6×10²¹ cm⁻³)", "note": "It lowers its site's symmetry to the point group m. In HSE06, r²SCAN, TASK and LAK a band edge isn't well defined."}], "agreement": {"margin": 0.01, "all methods": {"on_each_member's_sign": {"agree": 3, "disagree": 0}, "on_each_pair's_order": {"agree": 3, "disagree": 0}}, "TASK against r²SCAN": {"on_each_member's_sign": {"agree": 3, "disagree": 0}, "on_each_pair's_order": {"agree": 3, "disagree": 0}, "mean_difference": -0.0607, "mean_absolute_difference_as_percent_of_the_mean_size": 43.7, "mean_absolute_difference_in_changes_between_members_as_percent_of_their_mean_size": 33.3}, "LAK against r²SCAN": {"on_each_member's_sign": {"agree": 3, "disagree": 0}, "on_each_pair's_order": {"agree": 3, "disagree": 0}, "mean_difference": 0.00833, "mean_absolute_difference_as_percent_of_the_mean_size": 6.0, "mean_absolute_difference_in_changes_between_members_as_percent_of_their_mean_size": 6.5}, "HSE06 against r²SCAN": {"on_each_member's_sign": {"agree": 2, "disagree": 0}, "on_each_pair's_order": {"agree": 1, "disagree": 0}, "mean_difference": -0.16, "mean_absolute_difference_as_percent_of_the_mean_size": 99.7, "mean_absolute_difference_in_changes_between_members_as_percent_of_their_mean_size": 50.0}}}, {"quantity": "the change in the gap once the lattice is free, in eV", "methods_and_checks": ["Plane-wave PAW calculations in VASP 6.6.1 (our patched build) of ordered supercells with the undoped lattice, on r²SCAN's structures (with rVV10 in a layered host), with no spin–orbit coupling. Our own script unfolds their bands onto the host's. None of these functionals has the carriers' dynamical screening, which narrows a real doped crystal's gap, and only the hybrid has part of their exchange. The gap's narrowing by carriers missed our check: for Si in β-Ga₂O₃ and Zn in GaAs, HSE06 gave only about 12% of that inferred from measurements, and the meta-GGAs about 5%. For 11 isovalent dopants in tetrahedral hosts and In₂O₃, HSE06's change of gap, with the lattice free, always had the measured sign, and a median error of 0.02 eV, or 18% (15 to 34% in the meta-GGAs). It missed our check on the differences between one host's dopants. The array's shape matters. For 147 dopants in two shapes of cell, scaled to one concentration, r²SCAN's change of gap differed by a median of 0.012 eV (28% of it), and for one in ten by over 0.04 eV, or more than its own size. The edges are the host's own, at Γ and at Γ, and each is the mean of any states that the dopant splits, at one k-point of the cell. Its own states, a split-off one or another valley may lie further into the gap. To that is added the undoped host's change of gap, in r²SCAN, under the strain that would free the doped cell."], "members": [{"member": "1.39% of the Zn sites (5.9×10²⁰ cm⁻³)", "r²SCAN": -0.104, "TASK": -0.149, "LAK": -0.098}, {"member": "2.08% of the Zn sites (8.8×10²⁰ cm⁻³)", "note": "In HSE06, r²SCAN, TASK and LAK its effect on the Fermi level is uncertain.", "HSE06": -0.288, "r²SCAN": -0.144, "TASK": -0.203, "LAK": -0.134}, {"member": "2.78% of the Zn sites (1.2×10²¹ cm⁻³)", "note": "Another site or form lies close, and the other methods might prefer it. In HSE06, r²SCAN, TASK and LAK its effect on the Fermi level is uncertain.", "HSE06": -0.378, "r²SCAN": -0.204, "TASK": -0.281, "LAK": -0.193}, {"member": "6.25% of the Zn sites (2.6×10²¹ cm⁻³)", "note": "It lowers its site's symmetry to the point group m. In HSE06, r²SCAN, TASK and LAK a band edge isn't well defined."}], "agreement": {"margin": 0.01, "all methods": {"on_each_member's_sign": {"agree": 3, "disagree": 0}, "on_each_pair's_order": {"agree": 3, "disagree": 0}}, "TASK against r²SCAN": {"on_each_member's_sign": {"agree": 3, "disagree": 0}, "on_each_pair's_order": {"agree": 3, "disagree": 0}, "mean_difference": -0.0603, "mean_absolute_difference_as_percent_of_the_mean_size": 40.0, "mean_absolute_difference_in_changes_between_members_as_percent_of_their_mean_size": 32.0}, "LAK against r²SCAN": {"on_each_member's_sign": {"agree": 3, "disagree": 0}, "on_each_pair's_order": {"agree": 3, "disagree": 0}, "mean_difference": 0.009, "mean_absolute_difference_as_percent_of_the_mean_size": 6.0, "mean_absolute_difference_in_changes_between_members_as_percent_of_their_mean_size": 5.0}, "HSE06 against r²SCAN": {"on_each_member's_sign": {"agree": 2, "disagree": 0}, "on_each_pair's_order": {"agree": 1, "disagree": 0}, "mean_difference": -0.159, "mean_absolute_difference_as_percent_of_the_mean_size": 91.4, "mean_absolute_difference_in_changes_between_members_as_percent_of_their_mean_size": 50.0}}}, {"quantity": "the Fermi level's depth into the conduction band, in eV", "methods_and_checks": ["Plane-wave PAW calculations in VASP 6.6.1 (our patched build) of ordered supercells with the undoped lattice, on r²SCAN's structures (with rVV10 in a layered host), with no spin–orbit coupling. Our own script unfolds their bands onto the host's. The rise of the absorption edge, or of the Fermi level over the valence edge, missed our check: for 10 donors in oxides and GaN, HSE06's was always above the measured one, by a median of 0.24 eV, or 82%, and the meta-GGAs' by 0.23 to 0.29 eV. It had the right order in 39 of the 41 pairs of one lab's samples that differ by over 0.05 eV. Between two shapes of cell, for 120 donors and acceptors in r²SCAN, the dopant's effect on the Fermi level differed by a median of 0.006 eV (2% of its depth), and for one in ten by over 0.04 eV (9%). Its effect on the mass differed by under 4% of the mass for nine in ten."], "members": [{"member": "1.39% of the Zn sites (5.9×10²⁰ cm⁻³)", "r²SCAN": 1.228, "TASK": 1.16, "LAK": 1.195}, {"member": "2.08% of the Zn sites (8.8×10²⁰ cm⁻³)", "note": "In HSE06, r²SCAN, TASK and LAK its effect on the Fermi level is uncertain.", "HSE06": 1.512, "r²SCAN": 1.472, "TASK": 1.412, "LAK": 1.437}, {"member": "2.78% of the Zn sites (1.2×10²¹ cm⁻³)", "note": "Another site or form lies close, and the other methods might prefer it. In HSE06, r²SCAN, TASK and LAK its effect on the Fermi level is uncertain.", "HSE06": 1.752, "r²SCAN": 1.674, "TASK": 1.624, "LAK": 1.641}], "agreement": {"margin": 0.03, "all methods": {"on_each_member's_sign": {"agree": 3, "disagree": 0}, "on_each_pair's_order": {"agree": 3, "disagree": 0}}, "TASK against r²SCAN": {"on_each_member's_sign": {"agree": 3, "disagree": 0}, "on_each_pair's_order": {"agree": 3, "disagree": 0}, "mean_difference": -0.0593, "mean_absolute_difference_as_percent_of_the_mean_size": 4.1, "mean_absolute_difference_in_changes_between_members_as_percent_of_their_mean_size": 4.0}, "LAK against r²SCAN": {"on_each_member's_sign": {"agree": 3, "disagree": 0}, "on_each_pair's_order": {"agree": 3, "disagree": 0}, "mean_difference": -0.0337, "mean_absolute_difference_as_percent_of_the_mean_size": 2.3, "mean_absolute_difference_in_changes_between_members_as_percent_of_their_mean_size": 0.4}, "HSE06 against r²SCAN": {"on_each_member's_sign": {"agree": 2, "disagree": 0}, "on_each_pair's_order": {"agree": 1, "disagree": 0}, "mean_difference": 0.059, "mean_absolute_difference_as_percent_of_the_mean_size": 3.8, "mean_absolute_difference_in_changes_between_members_as_percent_of_their_mean_size": 18.8}}}, {"quantity": "the electrons' optical mass, in free electron masses", "methods_and_checks": ["Plane-wave PAW calculations in VASP 6.6.1 (our patched build) of ordered supercells with the undoped lattice, on r²SCAN's structures (with rVV10 in a layered host), with no spin–orbit coupling. Our own script unfolds their bands onto the host's. The masses missed our check against measured plasma energies: for 10 pairs of host and dopant, HSE06's median error was 32%, and the meta-GGAs' 19 to 34%. In HSE06, Mo in In₂O₃ got no mass, and counts as a miss. P in Ge was within 1%, Sn in In₂O₃ about 10% too light, C in GaAs 45% too heavy, and Nb in SrTiO₃ 65% too light. Two labs' masses for Al in ZnO themselves differ by a factor of 1.8. Between two shapes of cell, for 120 donors and acceptors in r²SCAN, the dopant's effect on the Fermi level differed by a median of 0.006 eV (2% of its depth), and for one in ten by over 0.04 eV (9%). Its effect on the mass differed by under 4% of the mass for nine in ten."], "members": [{"member": "1.39% of the Zn sites (5.9×10²⁰ cm⁻³)", "r²SCAN": 0.471, "TASK": 0.461, "LAK": 0.47}, {"member": "2.08% of the Zn sites (8.8×10²⁰ cm⁻³)", "note": "In HSE06, r²SCAN, TASK and LAK its effect on the Fermi level is uncertain.", "HSE06": 0.478, "r²SCAN": 0.528, "TASK": 0.507, "LAK": 0.523}, {"member": "2.78% of the Zn sites (1.2×10²¹ cm⁻³)", "note": "Another site or form lies close, and the other methods might prefer it. In HSE06, r²SCAN, TASK and LAK its effect on the Fermi level is uncertain.", "HSE06": 0.515, "r²SCAN": 0.574, "TASK": 0.548, "LAK": 0.567}], "agreement": {"margin": 0.04, "all methods": {"on_each_member's_sign": {"agree": 3, "disagree": 0}, "on_each_pair's_order": {"agree": 2, "disagree": 0, "too_close_to_tell": 1}}, "TASK against r²SCAN": {"on_each_member's_sign": {"agree": 3, "disagree": 0}, "on_each_pair's_order": {"agree": 3, "disagree": 0}, "mean_difference": -0.019, "mean_absolute_difference_as_percent_of_the_mean_size": 3.6, "mean_absolute_difference_in_changes_between_members_as_percent_of_their_mean_size": 15.5}, "LAK against r²SCAN": {"on_each_member's_sign": {"agree": 3, "disagree": 0}, "on_each_pair's_order": {"agree": 3, "disagree": 0}, "mean_difference": -0.00433, "mean_absolute_difference_as_percent_of_the_mean_size": 0.8, "mean_absolute_difference_in_changes_between_members_as_percent_of_their_mean_size": 5.8}, "HSE06 against r²SCAN": {"on_each_member's_sign": {"agree": 2, "disagree": 0}, "on_each_pair's_order": {"agree": 0, "disagree": 0, "too_close_to_tell": 1}, "mean_difference": -0.0545, "mean_absolute_difference_as_percent_of_the_mean_size": 9.9, "mean_absolute_difference_in_changes_between_members_as_percent_of_their_mean_size": 19.6}}}, {"quantity": "the electrons' optical mass over that of the undoped host's rigid bands with as many, less one, in %", "methods_and_checks": ["Plane-wave PAW calculations in VASP 6.6.1 (our patched build) of ordered supercells with the undoped lattice, on r²SCAN's structures (with rVV10 in a layered host), with no spin–orbit coupling. Our own script unfolds their bands onto the host's. Between two shapes of cell, for 120 donors and acceptors in r²SCAN, the dopant's effect on the Fermi level differed by a median of 0.006 eV (2% of its depth), and for one in ten by over 0.04 eV (9%). Its effect on the mass differed by under 4% of the mass for nine in ten."], "members": [{"member": "1.39% of the Zn sites (5.9×10²⁰ cm⁻³)", "r²SCAN": 0.0, "TASK": 0.0, "LAK": 0.0}, {"member": "2.08% of the Zn sites (8.8×10²⁰ cm⁻³)", "note": "In HSE06, r²SCAN, TASK and LAK its effect on the Fermi level is uncertain.", "HSE06": -3.0, "r²SCAN": 1.0, "TASK": 0.0, "LAK": 1.0}, {"member": "2.78% of the Zn sites (1.2×10²¹ cm⁻³)", "note": "Another site or form lies close, and the other methods might prefer it. In HSE06, r²SCAN, TASK and LAK its effect on the Fermi level is uncertain.", "HSE06": -3.0, "r²SCAN": 1.0, "TASK": 1.0, "LAK": 1.0}], "agreement": {"margin": 8.0, "all methods": {"on_each_member's_sign": {"agree": 0, "disagree": 0, "too_close_to_tell": 3}, "on_each_pair's_order": {"agree": 0, "disagree": 0, "too_close_to_tell": 3}}, "TASK against r²SCAN": {"on_each_member's_sign": {"agree": 0, "disagree": 0, "too_close_to_tell": 3}, "on_each_pair's_order": {"agree": 0, "disagree": 0, "too_close_to_tell": 3}, "mean_difference": -0.333, "mean_absolute_difference_as_percent_of_the_mean_size": null, "mean_absolute_difference_in_changes_between_members_as_percent_of_their_mean_size": null}, "LAK against r²SCAN": {"on_each_member's_sign": {"agree": 0, "disagree": 0, "too_close_to_tell": 3}, "on_each_pair's_order": {"agree": 0, "disagree": 0, "too_close_to_tell": 3}, "mean_difference": 0.0, "mean_absolute_difference_as_percent_of_the_mean_size": null, "mean_absolute_difference_in_changes_between_members_as_percent_of_their_mean_size": null}, "HSE06 against r²SCAN": {"on_each_member's_sign": {"agree": 0, "disagree": 0, "too_close_to_tell": 2}, "on_each_pair's_order": {"agree": 0, "disagree": 0, "too_close_to_tell": 1}, "mean_difference": -4.0, "mean_absolute_difference_as_percent_of_the_mean_size": null, "mean_absolute_difference_in_changes_between_members_as_percent_of_their_mean_size": null}}}, {"quantity": "the rise of the vertical absorption edge with electrons, at the undoped lattice, in eV", "methods_and_checks": ["Plane-wave PAW calculations in VASP 6.6.1 (our patched build) of ordered supercells with the undoped lattice, on r²SCAN's structures (with rVV10 in a layered host), with no spin–orbit coupling. Our own script unfolds their bands onto the host's. None of these functionals has the carriers' dynamical screening, which narrows a real doped crystal's gap, and only the hybrid has part of their exchange. The rise of the absorption edge, or of the Fermi level over the valence edge, missed our check: for 10 donors in oxides and GaN, HSE06's was always above the measured one, by a median of 0.24 eV, or 82%, and the meta-GGAs' by 0.23 to 0.29 eV. It had the right order in 39 of the 41 pairs of one lab's samples that differ by over 0.05 eV."], "members": [{"member": "1.39% of the Zn sites (5.9×10²⁰ cm⁻³)", "r²SCAN": 1.267, "TASK": 1.157, "LAK": 1.238}, {"member": "2.08% of the Zn sites (8.8×10²⁰ cm⁻³)", "note": "In HSE06, r²SCAN, TASK and LAK its effect on the Fermi level is uncertain.", "HSE06": 1.418, "r²SCAN": 1.515, "TASK": 1.401, "LAK": 1.49}, {"member": "2.78% of the Zn sites (1.2×10²¹ cm⁻³)", "note": "Another site or form lies close, and the other methods might prefer it. In HSE06, r²SCAN, TASK and LAK its effect on the Fermi level is uncertain.", "HSE06": 1.608, "r²SCAN": 1.694, "TASK": 1.573, "LAK": 1.672}], "agreement": {"margin": 0.03, "all methods": {"on_each_member's_sign": {"agree": 3, "disagree": 0}, "on_each_pair's_order": {"agree": 3, "disagree": 0}}, "TASK against r²SCAN": {"on_each_member's_sign": {"agree": 3, "disagree": 0}, "on_each_pair's_order": {"agree": 3, "disagree": 0}, "mean_difference": -0.115, "mean_absolute_difference_as_percent_of_the_mean_size": 7.7, "mean_absolute_difference_in_changes_between_members_as_percent_of_their_mean_size": 2.6}, "LAK against r²SCAN": {"on_each_member's_sign": {"agree": 3, "disagree": 0}, "on_each_pair's_order": {"agree": 3, "disagree": 0}, "mean_difference": -0.0253, "mean_absolute_difference_as_percent_of_the_mean_size": 1.7, "mean_absolute_difference_in_changes_between_members_as_percent_of_their_mean_size": 1.6}, "HSE06 against r²SCAN": {"on_each_member's_sign": {"agree": 2, "disagree": 0}, "on_each_pair's_order": {"agree": 1, "disagree": 0}, "mean_difference": -0.0915, "mean_absolute_difference_as_percent_of_the_mean_size": 5.7, "mean_absolute_difference_in_changes_between_members_as_percent_of_their_mean_size": 6.1}}}, {"quantity": "the lattice's mean linear strain over the dopants' density, in Å³", "methods_and_checks": ["r²SCAN in VASP 6.6.1 (our patched build): the stress of an ordered supercell, relaxed at the undoped lattice, over the host's stiffness. Against measured lattices, for 17 dopants in Si, Ge, diamond, GaAs, GaSb and two oxides, the median error in the strain over the dopants' density was 0.25 Å³, or 9%, with every sign right, which passed our check. In those oxides, Nb's in SrTiO₃ was 1% too large, and Sn's in In₂O₃ 37% too small. It has no layered host."], "members": [{"member": "1.39% of the Zn sites (5.9×10²⁰ cm⁻³)", "r²SCAN": 2.44}, {"member": "2.08% of the Zn sites (8.8×10²⁰ cm⁻³)", "note": "In HSE06, r²SCAN, TASK and LAK its effect on the Fermi level is uncertain.", "r²SCAN": 2.36}, {"member": "2.78% of the Zn sites (1.2×10²¹ cm⁻³)", "note": "Another site or form lies close, and the other methods might prefer it. In HSE06, r²SCAN, TASK and LAK its effect on the Fermi level is uncertain.", "r²SCAN": 2.28}, {"member": "6.25% of the Zn sites (2.6×10²¹ cm⁻³)", "note": "It lowers its site's symmetry to the point group m. In HSE06, r²SCAN, TASK and LAK a band edge isn't well defined.", "r²SCAN": -0.08}]}]}